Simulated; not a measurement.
{"formula": "Li2ZnGeO4", "space_group": "Pc", "property": "Raman spectrum", "method": {"name": "harmonic modes at Γ, from force constants, Born charges and Raman tensors by perturbation theory in r²SCAN, with Placzek's formula for a powder's areas at 532 nm and 300 K, off resonance", "program": "The DFT code, with our own scripts for the modes, their symmetries and their areas", "known_error": "In our tests on 40 insulators, half of 110 measured Raman lines were met within 1.4%, and nine in ten within 7%; the line of largest area was the one that is measured strongest in 8 of 10 crystals (whose spectra we took from memory), and no efficiency was set against a measured one."}, "notes": ["Strongest means of largest area. Widths aren't calculated, and a narrow line may stand taller.", "Only a few kinds of bond are examined in naming a mode's motion, so it may also stretch others.", "Stability away from Γ wasn't calculated.", "The remaining notes are on the crystal's structure and ground state.", "The gap in r²SCAN is typically 20 to 30% too narrow, by our tests."], "values": {"lines_allowed_by_symmetry": 45, "strongest_line_cm-1": 746, "strongest_line_percent_of_area": 40, "strongest_line_efficiency_1e-9_per_cm_per_sr": 82, "total_efficiency_1e-9_per_cm_per_sr": 200, "lines": [{"frequency_cm-1": 116, "symmetry": "A′", "area_percent_of_strongest": 7, "kinetic_energy_and_motion": "Zn 53%, Ge 29%, O 17%"}, {"frequency_cm-1": 122, "symmetry": "A″", "area_percent_of_strongest": "<1", "kinetic_energy_and_motion": "Zn 73%, O 19%"}, {"frequency_cm-1": 129, "symmetry": "A″", "area_percent_of_strongest": "<1", "kinetic_energy_and_motion": "Zn 44%, Ge 32%, O 21%"}, {"frequency_cm-1": 140, "symmetry": "A″", "area_percent_of_strongest": "<1", "kinetic_energy_and_motion": "Ge 50%, O 27%, Zn 20%; shifts GeO₄ groups"}, {"frequency_cm-1": 176, "symmetry": "A′", "area_percent_of_strongest": "<1", "kinetic_energy_and_motion": "Zn 51%, O 23%, Ge 22%"}, {"frequency_cm-1": 191, "symmetry": "A″", "area_percent_of_strongest": 1, "kinetic_energy_and_motion": "Ge 38%, Zn 30%, O 25%"}, {"frequency_cm-1": 205, "symmetry": "A′", "area_percent_of_strongest": 1, "kinetic_energy_and_motion": "Zn 44%, Ge 30%, O 22%"}, {"frequency_cm-1": 208, "symmetry": "A′", "area_percent_of_strongest": "<1", "kinetic_energy_and_motion": "Zn 49%, Ge 35%"}, {"frequency_cm-1": 214, "symmetry": "A″", "area_percent_of_strongest": "<1", "kinetic_energy_and_motion": "Zn 45%, O 35%"}, {"frequency_cm-1": 243, "symmetry": "A′", "area_percent_of_strongest": 3, "kinetic_energy_and_motion": "O 75%, Li 20%"}, {"frequency_cm-1": 269, "symmetry": "A″", "area_percent_of_strongest": 2, "kinetic_energy_and_motion": "O 66%"}, {"frequency_cm-1": 297, "symmetry": "A″", "area_percent_of_strongest": "<1", "kinetic_energy_and_motion": "O 77%; turns GeO₄ groups"}, {"frequency_cm-1": 313, "symmetry": "A′", "area_percent_of_strongest": 4, "kinetic_energy_and_motion": "O 67%, Ge 18%"}, {"frequency_cm-1": 318, "symmetry": "A″", "area_percent_of_strongest": 1, "kinetic_energy_and_motion": "O 62%, Li 34%; bends GeO₄ groups"}, {"frequency_cm-1": 329, "symmetry": "A′", "area_percent_of_strongest": 2, "kinetic_energy_and_motion": "O 82%; bends GeO₄ groups"}, {"frequency_cm-1": 330, "symmetry": "A″", "area_percent_of_strongest": 1, "kinetic_energy_and_motion": "O 48%, Li 26%, Ge 25%; bends GeO₄ groups"}, {"frequency_cm-1": 363, "symmetry": "A′", "area_percent_of_strongest": 3, "kinetic_energy_and_motion": "O 64%, Li 21%"}, {"frequency_cm-1": 389, "symmetry": "A″", "area_percent_of_strongest": 1, "kinetic_energy_and_motion": "O 70%, Zn 16%; turns GeO₄ groups"}, {"frequency_cm-1": 404, "symmetry": "A′", "area_percent_of_strongest": 4, "kinetic_energy_and_motion": "Li 65%, O 22%"}, {"frequency_cm-1": 415, "symmetry": "A″", "area_percent_of_strongest": "<1", "kinetic_energy_and_motion": "Li 72%, O 27%"}, {"frequency_cm-1": 420, "symmetry": "A′", "area_percent_of_strongest": 3, "kinetic_energy_and_motion": "Li 68%, O 26%"}, {"frequency_cm-1": 425, "symmetry": "A′", "area_percent_of_strongest": 3, "kinetic_energy_and_motion": "Li 72%, O 23%"}, {"frequency_cm-1": 426, "symmetry": "A″", "area_percent_of_strongest": 1, "kinetic_energy_and_motion": "Li 65%, O 33%"}, {"frequency_cm-1": 429, "symmetry": "A′", "area_percent_of_strongest": 2, "kinetic_energy_and_motion": "Li 83%, O 15%"}, {"frequency_cm-1": 432, "symmetry": "A″", "area_percent_of_strongest": 3, "kinetic_energy_and_motion": "Li 71%, O 27%"}, {"frequency_cm-1": 434, "symmetry": "A′", "area_percent_of_strongest": 10, "kinetic_energy_and_motion": "O 52%, Li 43%"}, {"frequency_cm-1": 444, "symmetry": "A′", "area_percent_of_strongest": 5, "kinetic_energy_and_motion": "O 58%, Li 31%"}, {"frequency_cm-1": 450, "symmetry": "A″", "area_percent_of_strongest": 2, "kinetic_energy_and_motion": "O 50%, Li 41%"}, {"frequency_cm-1": 453, "symmetry": "A′", "area_percent_of_strongest": 8, "kinetic_energy_and_motion": "O 49%, Li 46%"}, {"frequency_cm-1": 455, "symmetry": "A″", "area_percent_of_strongest": "<1", "kinetic_energy_and_motion": "Li 80%, O 17%"}, {"frequency_cm-1": 470, "symmetry": "A″", "area_percent_of_strongest": 2, "kinetic_energy_and_motion": "O 68%, Li 24%; stretches Zn–O"}, {"frequency_cm-1": 476, "symmetry": "A′", "area_percent_of_strongest": 8, "kinetic_energy_and_motion": "O 59%, Li 35%"}, {"frequency_cm-1": 489, "symmetry": "A″", "area_percent_of_strongest": 1, "kinetic_energy_and_motion": "Li 63%, O 33%"}, {"frequency_cm-1": 493, "symmetry": "A″", "area_percent_of_strongest": 4, "kinetic_energy_and_motion": "O 47%, Li 43%"}, {"frequency_cm-1": 496, "symmetry": "A′", "area_percent_of_strongest": 13, "kinetic_energy_and_motion": "O 71%, Li 19%; bends GeO₄ groups"}, {"frequency_cm-1": 505, "symmetry": "A′", "area_percent_of_strongest": 6, "kinetic_energy_and_motion": "O 49%, Li 49%"}, {"frequency_cm-1": 553, "symmetry": "A″", "area_percent_of_strongest": 2, "kinetic_energy_and_motion": "O 76%, Li 17%; bends GeO₄ groups"}, {"frequency_cm-1": 700, "symmetry": "A′", "area_percent_of_strongest": 5, "kinetic_energy_and_motion": "O 83%, Ge 16%; stretches Ge–O antisymmetrically"}, {"frequency_cm-1": 703, "symmetry": "A′", "area_percent_of_strongest": 8, "kinetic_energy_and_motion": "O 84%, Ge 16%; stretches Ge–O antisymmetrically"}, {"frequency_cm-1": 711, "symmetry": "A″", "area_percent_of_strongest": 5, "kinetic_energy_and_motion": "O 83%, Ge 17%; stretches Ge–O antisymmetrically"}, {"frequency_cm-1": 715, "symmetry": "A′", "area_percent_of_strongest": 13, "kinetic_energy_and_motion": "O 85%, Ge 15%; stretches Ge–O antisymmetrically"}, {"frequency_cm-1": 721, "symmetry": "A″", "area_percent_of_strongest": 4, "kinetic_energy_and_motion": "O 84%, Ge 16%; stretches Ge–O antisymmetrically"}, {"frequency_cm-1": 743, "symmetry": "A″", "area_percent_of_strongest": 8, "kinetic_energy_and_motion": "O 85%; stretches Ge–O antisymmetrically"}, {"frequency_cm-1": 746, "symmetry": "A′", "area_percent_of_strongest": 100, "kinetic_energy_and_motion": "O 99%; stretches Ge–O symmetrically"}, {"frequency_cm-1": 751, "symmetry": "A″", "area_percent_of_strongest": "<1", "kinetic_energy_and_motion": "O 93%; stretches Ge–O"}], "optical_modes_by_where_symmetry_allows_them": {"Raman and infrared": "22A′ + 23A″"}, "mean_electronic_permittivity": 3.09}, "structure": {"cell": {"a": 5.028, "b": 5.421, "c": 8.069, "beta": 128.33}, "sites": [["Li", "2a", 0, 0.164, 0], ["Li", "2a", 0.2512, 0.3282, 0.7515], ["Zn", "2a", 0.7462, 0.3343, 0.2477], ["Ge", "2a", 0.4946, 0.1682, 0.5003], ["O", "2a", 0.1436, 0.1751, 0.4997], ["O", "2a", 0.3778, 0.3221, 0.2711], ["O", "2a", 0.6083, 0.1386, 0.0005], ["O", "2a", 0.8375, 0.3211, 0.7289]], "relaxed_in": "r²SCAN", "starting_structure": "a calculated one from the Materials Project"}, "ground_state": {"method": "r²SCAN", "program": "dft", "energy_above_hull_meV_per_atom": 0, "magnetic_order": "none"}, "notes_on_the_results": {"notes": ["In the vibration at 746 cm⁻¹, with the largest move of an atom taken as 0.1 Å, the first-order changes of length include +0.06 to +0.10 Å for Ge–O (1.76 to 1.77 Å long), −0.04 to −0.02 Å for Li–O (1.94 to 1.99 Å long, and changing most at 1.96) and −0.06 to −0.04 Å for Zn–O (1.95 to 1.98 Å long, and changing most at 1.97).", "For the three strongest lines, the sites with at least 15% of the kinetic energy are: O3 (33%), O4 (28%) and O2 (23%) in the A′ line at 746 cm⁻¹; O1 (41%), O4 (24%) and Li2 (16%) in the A′ line at 496 cm⁻¹; O1 (45%), O3 (35%) and Ge (15%) in the A′ line at 715 cm⁻¹. An element's sites are numbered in the structure's order.", "Polar modes are given at their transverse frequencies, with only the Raman area that is scattered within about 15 cm⁻¹ of those. Their longitudinal and oblique waves scatter at other frequencies, up to 814 cm⁻¹, and are left out of the lines, the total and the shares."]}, "run_times": {"this_property": ["r²SCAN DFPT Γ-point phonons, permittivity and Born charges with their ground state (16 atoms, 54 k-points, further k-points of its own for the field's response): 2.0 min on 4 vCPUs (Intel Xeon 6975P-C).", "r²SCAN DFPT Raman tensors and χ⁽²⁾ with their ground state (16 atoms, 3×3×3 k-mesh, 90-point k-mesh for the density and further k-points of its own for the field's response): 71 s on 16 vCPUs (Intel Xeon).", "Together these used 27 vCPU-minutes."]}}